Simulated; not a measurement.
{"formula": "Sc2Ti3Zn2", "space_group": "R3m", "property": "Bader charges", "method": {"name": "r²SCAN, with Bader's analysis of the density", "program": "our DFT code", "known_error": "In our tests on over 100 crystals, our DFT code's and VASP's mean charges of an element differed by 0.01 e in the median, and by about 0.3 e at most, in perchlorates, where our DFT code's match a calculation with all the electrons."}, "notes": ["Sites are numbered by element in the order of the structure's list, and are given only where an element's atoms differ by 0.05 e or more.", "A Bader charge is not an oxidation state: in a salt it's usually smaller, and in an alloy it also counts how the atoms share the space.", "Our own script averages the atoms' charges, and gives any maximum of the density on a bond between two like atoms of a non-metal or metalloid to those atoms.", "Electrons between the atoms, as in an electride, count as an atom's unless the density has a maximum there."], "caution": "The crystal's structure or ground state is in some doubt; see the notes after the results.", "values": {"mean_charges_e": {"Sc": 1.37, "Ti": 0.08, "Zn": -1.5}, "charges_of_unlike_sites_e": {"Ti1": -0.18, "Ti2": 0.65, "Ti3": -0.22, "Zn1": -1.43, "Zn2": -1.56}, "mean_basin_volumes_Å3": {"Sc": 12.4, "Ti": 17.8, "Zn": 23.8}}, "structure": {"cell": {"a": 4.611, "c": 20.491}, "sites": [["Sc", "3a", 0, 0, 0], ["Sc", "3a", 0, 0, 0.4344], ["Ti", "3a", 0, 0, 0.1698], ["Ti", "3a", 0, 0, 0.5744], ["Ti", "3a", 0, 0, 0.8465], ["Zn", "3a", 0, 0, 0.2954], ["Zn", "3a", 0, 0, 0.7129]], "relaxed_in": "r²SCAN", "starting_structure": "a calculated one from the Open Quantum Materials Database"}, "ground_state": {"method": "r²SCAN", "program": "our DFT code", "energy_above_hull_meV_per_atom": 78, "magnetic_order": "ferrimagnetic", "kind_of_order_is_decided_in_this_method": false}, "notes_on_the_results": {"notes": ["The remaining notes are on the crystal's structure and ground state.", "DFT often gives a metal weak moments that the real one lacks, so this one's may not be real."]}, "run_times": {"this_property": ["Our DFT code, r²SCAN single point with Bader charges (7 atoms, 864 k-points, spin-polarised): 2.1 min on 4 vCPUs (AMD EPYC)."]}}